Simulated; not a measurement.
{"formula": "ZrPt6Cu5", "space_group": "Cmmm", "property": "optical response and colour of a metal", "method": {"name": "r²SCAN", "program": "dft", "known_error": "In our tests on 21 metals, its reflectance near 633 nm missed the measured one by 4 percentage points in the median, but by 19 to 28 in copper, TiN and AuAl₂, and in an earlier test by 38 in VN."}, "notes": ["The spectrum is that of independent particles, without local fields or spin–orbit coupling. The free electrons' damping isn't calculated, but taken as 0.1 eV. The transitions between bands are smeared by 0.1 eV, and their lifetimes, which would smooth peaks and dips, are left out.", "A reflectance is a flat surface's at normal incidence, and the colour is that of its mirror reflection in daylight. They and ε are means over polarisations. The film is free-standing and has that mean ε, and the sunlight is AM1.5G. The sphere is far smaller than the wavelength, and a value for a range is a mean over photon energy.", "r²SCAN puts the filled d bands of Cu too high, so any transitions from them begin too low, in a true metal by some tenths of an eV.", "The lowest plasmon is taken as the first energy at which ε₁ rises through zero with an ε₂ under 2, or under 5 if that zero is sharp."], "structure": {"cell": {"a": 3.939, "b": 11.786, "c": 7.348}, "sites": [["Zr", "2a", 0, 0, 0], ["Pt", "4l", 0, 0.5, 0.255], ["Pt", "8n", 0, 0.1689, 0.2583], ["Cu", "2d", 0, 0, 0.5], ["Cu", "4i", 0, 0.325, 0], ["Cu", "4j", 0, 0.3378, 0.5]], "relaxed_in": "r²SCAN", "starting_structure": "a calculated one from the Alexandria database"}, "values": {"unscreened_plasma_energy_of_free_electrons_eV": 5.26, "least_unscreened_plasma_energy_over_polarisations_eV": 4.75, "polarisation_of_plasmon_and_onset": "along a", "lowest_plasmon_eV": null, "interband_onset_eV": null, "reflectance_percent": {"450 nm": 56, "550 nm": 55, "633 nm": 57, "650 nm": 58}, "permittivity_at_633_nm": {"ε1": -2.8, "ε2": 20}, "interband_ε2": {"0.5 eV": 72, "0.75 eV": 47, "1 eV": 38, "1.25 eV": 30, "1.5 eV": 27, "2 eV": 20, "3 eV": 16, "5 eV": 7.2}, "plasmonic_quality_−ε1/ε2_at_633_nm": 0.14, "colour_CIELAB": {"L*": 79, "a*": 1, "b*": -1, "C*": 2}, "sunlight_absorbed_by_an_opaque_piece_percent": 37, "daylight_through_a_10_nm_film_percent": 21, "width_of_hyperbolic_range_eV": 0.0, "absorption_of_a_small_sphere_in_water_um2_per_um3": {"400 to 700 nm": 13, "700 to 1350 nm": 4.7}, "mean_interband_ε2_from_800_to_2500_nm": 40}, "ground_state": {"method": "r²SCAN", "program": "dft", "energy_above_hull_meV_per_atom": 37, "magnetic_order": "none"}, "notes_on_the_results": {"notes": ["The free electrons' plasma energy is 5.26 eV (5.6 along a, 5.3 along b and 4.8 along c). The plasmon is given for light polarised along a, where the crystal conducts best. That polarisation's ε₁ first rises through zero at 8.36 eV, but with an ε₂ of 3.5 that is too damped to count as a plasmon. With such a loss a zero counts only if its width is under a fifth of its energy, and this one's width is 4.06 eV. That polarisation has no plasmon up to 24 eV.", "For light polarised along a, the ε₂ of the transitions between bands is already over 1 at 0.3 eV, the lowest energy that is looked at, so no onset is given.", "The absorption of a small sphere of it in water has no strong, clear peak between 0.5 and 5 eV, but rises to 70 μm² per μm³ by 5 eV. The sphere's plasmon needs ε₁ near −3.5 and a small ε₂.", "From 2.13 eV to 2.57 eV, ε₁ is negative for one polarisation and positive for another, and that is the widest of several such stretches. But to count as hyperbolic it has to be larger in size than ε₂ in both, and no such range is 0.05 eV wide. Within that stretch it comes nearest at 2.40 eV, where ε is −0.29 + 21i along a, −4.1 + 19i along b and 1.1 + 20i along c."]}, "run_times": {"this_property": ["r²SCAN single point with independent-particle optics (12 atoms, 400 k-points, 198 bands, k·p interpolation between the k-points): 3.8 min on 4 vCPUs (AMD EPYC)."]}}